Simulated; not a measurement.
{"formula": "TaVMn2", "space_group": "Pmma", "property": "orbital make-up of the electronic states", "method": {"name": "r²SCAN, with Löwdin's projections of the states", "program": "our DFT code", "known_error": "In our tests on 61 crystals, our DFT code and VASP agreed within 0.05 eV on a centre and 1 point on a share nine times in ten, but another choice of orbitals often changes a share by 10 to 60% of itself, and typically moves a centre by 0.1 eV, or by 0.3 for an early metal's d and 0.7 for a metal's p."}, "notes": ["Our DFT code projects the states on free atoms' orbitals, made orthogonal by Löwdin's method, and our own script averages over energy, so counts and shares are approximate.", "A shell's centre is the mean energy of the middle 80% of its filled states, over all its element's atoms, and its marks are the means around their 10% and 90% points. Its count includes its share of the bonds, so a formally empty shell has one too.", "Energies are from the Fermi level, and states are counted down to −12 eV, or −17 for Ta 5d and V 3d. A shell may have gaps between its marks, so its centre is a mean and needn't be a level. Weight in a distant band can pull a mark far out, and the centre too.", "Densities of states are of both spins, and are converged to about 5%, except beside narrow peaks and in dips. Those at the Fermi level are averaged over about 0.1 eV, so beside a steep edge they take in its tail.", "The rest of the states lies in shells that aren't named, such as most elements' outer s, or in no orbital, as between the atoms. Most metals' empty p shells aren't projected on, so their neighbours' counts and shares take in part of that weight.", "These states are calculated without spin–orbit coupling, which would split Ta 5d.", "The remaining notes are on the crystal's structure and ground state.", "r²SCAN can give a metal moments that are too large, or that the real one lacks, and can choose the wrong order."], "caution": "The crystal's structure or ground state is in some doubt; see the notes after the results.", "values": {"filled_shells": {"Ta 5d": {"electrons_per_atom": 4.1, "centre_eV": -2.96, "lower_mark_eV": -4.7, "upper_mark_eV": -1.1}, "V 3d": {"electrons_per_atom": 3.9, "centre_eV": -2.19, "lower_mark_eV": -3.9, "upper_mark_eV": -0.8}, "Mn 3d": {"electrons_per_atom": 5.9, "centre_eV": -2.31, "lower_mark_eV": -3.9, "upper_mark_eV": -1.0}}, "states_at_the_fermi_level_per_eV_per_atom": 0.51, "mean_states_per_eV_per_atom_in_ranges_from_the_fermi_level": {"−1.5 to 0 eV": 0.87, "−0.3 to 0 eV": 0.45, "0 to 0.3 eV": 0.59, "0 to 1.5 eV": 1.18}, "shares_at_the_fermi_level_percent": {"Mn 3d": 53, "V 3d": 18, "Ta 5d": 16, "the rest": 13}, "states_at_the_fermi_level_per_eV_per_atom_of_its_element": {"Ta 5d": 0.32, "V 3d": 0.37, "Mn 3d": 0.54}}, "structure": {"cell": {"a": 4.207, "b": 3.013, "c": 8.523}, "sites": [["Ta", "2e", 0.25, 0, 0.1268], ["V", "2e", 0.25, 0, 0.6234], ["Mn", "2f", 0.25, 0.5, 0.3841], ["Mn", "2f", 0.25, 0.5, 0.8699]], "relaxed_in": "r²SCAN", "starting_structure": "a calculated one from the Alexandria database"}, "ground_state": {"method": "r²SCAN", "program": "our DFT code", "energy_above_hull_meV_per_atom": 84, "magnetic_order": "ferrimagnetic", "kind_of_order_is_decided_in_this_method": false}, "notes_on_the_results": {"notes": ["Within 1.5 eV of the Fermi level the density of states, per eV and atom and averaged over about 0.1 eV, is highest (2.16) at +1.40 eV. Within 1.5 eV of the Fermi level it is lowest (0.42) at −0.30 eV.", "The remaining notes are on the crystal's structure and ground state.", "The magnetic order is undecided, since the lowest states are too close to rank with confidence."]}, "run_times": {"this_property": ["Our DFT code, r²SCAN single point with density of states (8 atoms, 432 k-points, 2,816-point k-mesh for the density of states, spin-polarised): 50 s on 16 vCPUs (Intel Xeon)."]}}